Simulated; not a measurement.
{"formula": "ZnCoFe4O8", "space_group": "F-43m", "property": "phonon spectrum", "method": {"name": "harmonic phonons by finite displacements in r²SCAN+U", "program": "The DFT code for the forces and phonopy 4.13 for the interpolation, with our own scripts for the force constants and sums", "known_error": "In our tests of r²SCAN on magnetic insulators, mostly with a U, the highest optical frequency at Γ, without any longitudinal shift, was typically 1% from the measured one and at worst 35% (17 crystals), and the entropy, which lacks the spins' part, up to 22% too low (4)."}, "notes": ["The force constants are from frozen waves at 3 distinct wavevectors, on a superlattice that is at least 11 Å across.", "The LO–TO splitting is from Born charges and ε∞ found by perturbation theory with PBEsol+U, on the crystal as relaxed in PBEsol+U, with a U of 3.32 eV on Co and 3.5 eV on Fe, so the longitudinal modes and the highest frequency are less sure than the rest.", "The sums over the modes are given whether or not the crystal survives to each temperature, and leave out anharmonicity, thermal expansion and the spins' part.", "The forces are those of its calculated ferrimagnetic order at 0 K.", "An instability between the calculated wavevectors could be missed, as could a weak one to a uniform strain.", "The Debye temperature is that of a Debye spectrum with the same mean frequency, and can lie far from the usual one, which rests on the sound waves.", "The dispersion's lines are in the reciprocal axes of the conventional cell, and run from Γ up to the wave that doubles the primitive cell. A point with * is interpolated, which is least sure for the lowest branches, and can make a real mode imaginary. At ζ = 0 the longitudinal modes have their shift for that direction.", "The remaining notes are on the crystal's structure and ground state.", "In our tests on oxides, the gap in r²SCAN with a U missed measured ones by 0.5 eV on average, and was about as often too wide as too narrow.", "r²SCAN+U can choose the wrong magnetic order, or give one to a crystal that really has none."], "caution": "The crystal's structure or ground state is in some doubt; see the notes after the results.", "values": {"has_imaginary_modes": false, "highest_frequency_cm-1": 663, "optical_frequencies_at_gamma_cm-1": [126, 126, 126, 173, 173, 173, 189, 189, 189, 219, 219, 319, 319, 319, 333, 333, 333, 354, 354, 358, 358, 358, 371, 371, 371, 423, 460, 460, 460, 481, 481, 527, 527, 527, 573, 573, 573, 638, 663], "frequencies_at_zone_boundary_cm-1": {"L": [92, 92, 121, 124, 124, 164, 165, 165, 199, 202, 202, 241, 247, 247, 278, 311, 311, 337, 337, 339, 339, 350, 355, 379, 379, 387, 398, 398, 455, 455, 475, 481, 481, 522, 526, 526, 555, 555, 599, 602, 642, 649], "X": [119, 119, 123, 123, 165, 170, 170, 181, 181, 184, 233, 237, 249, 249, 274, 274, 335, 339, 339, 339, 341, 341, 375, 375, 378, 378, 421, 422, 438, 439, 512, 512, 515, 515, 515, 519, 541, 541, 593, 604, 626, 635]}, "dispersion_cm-1": {"(ζ, 0, 0)": {"ζ = 0": [0, 0, 0, 126, 126, 126, 173, 173, 173, 189, 189, 189, 219, 219, 319, 319, 333, 333, 333, 347, 354, 354, 358, 358, 371, 371, 371, 423, 460, 460, 460, 468, 481, 481, 527, 527, 573, 573, 573, 608, 638, 663], "ζ = 1/2*": [79, 79, 130, 130, 133, 146, 159, 176, 176, 189, 202, 202, 207, 250, 312, 312, 334, 334, 341, 343, 343, 356, 356, 375, 375, 378, 391, 399, 454, 470, 474, 474, 487, 494, 524, 524, 565, 565, 588, 605, 630, 656], "ζ = 1": [119, 119, 123, 123, 165, 170, 170, 181, 181, 184, 233, 237, 249, 249, 274, 274, 335, 339, 339, 339, 341, 341, 375, 375, 378, 378, 421, 422, 438, 439, 512, 512, 515, 515, 515, 519, 541, 541, 593, 604, 626, 635]}, "(ζ, ζ, 0)": {"ζ = 0": [0, 0, 0, 126, 126, 126, 173, 173, 173, 189, 189, 189, 219, 219, 319, 319, 333, 333, 333, 347, 354, 354, 358, 358, 371, 371, 371, 423, 460, 460, 460, 468, 481, 481, 527, 527, 573, 573, 573, 608, 638, 663], "ζ = 1/2*": [85, 112, 130, 135, 139, 157, 165, 172, 182, 190, 202, 219, 235, 259, 296, 306, 316, 333, 343, 344, 349, 353, 365, 366, 371, 379, 399, 408, 449, 455, 471, 491, 493, 514, 519, 529, 557, 558, 591, 614, 627, 650], "ζ = 1": [119, 119, 123, 123, 165, 170, 170, 181, 181, 184, 233, 237, 249, 249, 274, 274, 335, 339, 339, 339, 341, 341, 375, 375, 378, 378, 421, 422, 438, 439, 512, 512, 515, 515, 515, 519, 541, 541, 593, 604, 626, 635]}, "(ζ, ζ, ζ)": {"ζ = 0": [0, 0, 0, 126, 126, 126, 173, 173, 173, 189, 189, 189, 219, 219, 319, 319, 333, 333, 333, 347, 354, 354, 358, 358, 371, 371, 371, 423, 460, 460, 460, 468, 481, 481, 527, 527, 573, 573, 573, 608, 638, 663], "ζ = 1/4*": [58, 58, 124, 127, 135, 135, 169, 169, 177, 187, 187, 201, 234, 234, 317, 317, 326, 339, 339, 339, 346, 346, 360, 360, 365, 388, 388, 403, 459, 459, 465, 479, 479, 496, 525, 525, 567, 567, 586, 613, 634, 659], "ζ = 1/2": [92, 92, 121, 124, 124, 164, 165, 165, 199, 202, 202, 241, 247, 247, 278, 311, 311, 337, 337, 339, 339, 350, 355, 379, 379, 387, 398, 398, 455, 455, 475, 481, 481, 522, 526, 526, 555, 555, 599, 602, 642, 649]}}, "density_of_states": {"bin_width_cm-1": 40, "percent_of_modes": [0, 1, 3, 9, 11, 4, 5, 5, 14, 10, 4, 6, 7, 9, 4, 5, 2]}, "mean_frequency_cm-1": 353, "mean_frequency_by_element_cm-1": {"Zn": 184, "Co": 210, "Fe": 249, "O": 444}, "debye_temperature_of_the_mean_frequency_K": 677, "widest_gap_cm-1": 11, "branch_groups": [{"branches": 40, "range_cm-1": [0, 614], "kinetic_energy_percent": {"O": 55, "Fe": 30}}, {"branches": 2, "range_cm-1": [625, 663], "kinetic_energy_percent": {"O": 96}}], "zero_point_energy_meV_per_atom": 65.6, "vibrational_free_energy_meV_per_atom": {"50 K": 66, "100 K": 65, "200 K": 57, "298 K": 42, "600 K": -40, "1000 K": -204}, "vibrational_entropy_J_per_K_mol_atoms": {"50 K": 0.7, "100 K": 3.5, "200 K": 11.0, "298 K": 17.9, "600 K": 33.1, "1000 K": 45.3}, "isochoric_heat_capacity_J_per_K_mol_atoms": {"50 K": 2.0, "100 K": 6.9, "200 K": 15.1, "298 K": 19.3, "600 K": 23.3, "1000 K": 24.3}, "isochoric_specific_heat_at_298_K_J_per_g_K": 0.568, "mean_on_site_force_constant_N_per_m": {"Zn": 159, "Co": 186, "Fe": 248, "O": 200}, "rms_displacement_along_one_axis_at_298_K_Å": {"Zn": 0.073, "Co": 0.07, "Fe": 0.067, "O": 0.071}, "rms_displacement_along_one_axis_at_0_K_Å": {"Zn": 0.04, "Co": 0.04, "Fe": 0.039, "O": 0.052}}, "measured": ["Measured on ZnFe4CoO8 (alloy, Fd-3m): highest zone-centre phonon 683 cm⁻¹ (nanostructure, Raman)."], "structure": {"cell": {"a": 8.453}, "sites": [["Zn", "4a", 0, 0, 0], ["Co", "4c", 0.25, 0.25, 0.25], ["Fe", "16e", 0.6248, 0.6248, 0.6248], ["O", "16e", 0.3848, 0.3848, 0.3848], ["O", "16e", 0.8652, 0.8652, 0.8652]], "relaxed_in": "r²SCAN+U (U = 2.3 eV on Co and 2.5 eV on Fe)", "starting_structure": "a calculated one from the Materials Project"}, "ground_state": {"method": "r²SCAN+U", "program": "dft", "energy_above_hull_meV_per_atom": 6, "magnetic_order": "ferrimagnetic"}, "notes_on_the_results": {"notes": ["The optical frequencies at Γ are without the shift of the longitudinal modes, which takes none above the highest.", "The zone's boundary is listed only where a wave doubles the cell. The softest mode there has 58% of its kinetic energy on Fe, 22% on O and 12% on Zn, and moves the atoms mostly across the wavevector. Fe moves furthest.", "The remaining notes are on the crystal's structure and ground state.", "Learned potentials relaxed some other structures of this formula and put them higher, and DFT didn't calculate them, so one may still be lower."]}, "run_times": {"this_property": ["r²SCAN+U single point (14 atoms, 6×6×6 k-mesh, spin-polarised): 28 s on 4 vCPUs (AMD EPYC).", "r²SCAN+U single point, 24 runs (spin-polarised): from 28 s (14 atoms, 6×6×6 k-mesh) to 76 s (28 atoms, 108 k-points) on 16 vCPUs (AMD EPYC), summing to 23 min.", "PBEsol+U single point, 6 runs (14 atoms, spin-polarised): from 7 s (4×4×4 k-mesh, light settings) to 24 s (8×8×8 k-mesh) on 4 vCPUs (AMD EPYC), summing to 68 s.", "PBEsol+U search for the lowest filling of the orbitals, 2 runs (14 atoms, 16 k-points, spin-polarised, light settings): 5 to 21 s each on 4 vCPUs (AMD EPYC).", "PBEsol+U relaxation (14 atoms, 5×5×5 k-mesh, spin-polarised, 5 steps): 19 s on 4 vCPUs (AMD EPYC).", "PBEsol+U single point with band energies, 2 runs (14 atoms, 7×7×7 k-mesh, spin-polarised): 19 s (bands at 2 k-points) and 28 s (bands at 47 k-points) on 4 vCPUs (AMD EPYC).", "PBEsol+U DFPT permittivity and Born charges with their ground state (14 atoms, 6×6×6 k-mesh, further k-points of its own for the field's response, spin-polarised): 28 s on 16 vCPUs (AMD EPYC).", "phonopy, phonon spectrum and thermal properties from given force constants (14 atoms): 3 s on 4 vCPUs (AMD EPYC).", "phonopy, phonon density of states from given force constants (14 atoms): 2 s on 4 vCPUs (AMD EPYC).", "phonopy, phonon dispersion from given force constants (14 atoms): 2 s on 4 vCPUs (AMD EPYC).", "Together these used 6.5 vCPU-hours."]}}